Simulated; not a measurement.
{"formula": "TiCl3", "space_group": "C2/c", "property": "magnetic ordering temperature, exchange couplings and magnons", "method": {"name": "r²SCAN+U+rVV10 (U = 1.4 eV on Ti) fit to collinear orders' energies, with a classical Monte Carlo", "program": "The DFT code and UppASD 6.0.2", "known_error": "On oxides and fluorides with a U it was mostly too low, and came within a quarter of the measured ordering temperature for 7 of 9 in our first test but only 1 of 11 in a second, where it gave 0.1 to 2 times the measured one, and it was far too high for a ferromagnetic iodide."}, "notes": ["These values belong to the calculated collinear order, which may well not be the real one, and another order would have others.", "The couplings are from the energies of collinear orders, with the relaxed crystal held. 14 runs were made, in cells of up to 64 atoms. The k-meshes have 8 to 30 points. The order's distortion, which is averaged out of the structure, is left out of these runs too. It lowers the calculated order, so the model can understate that order's stability and its ordering temperature.", "The model leaves out anisotropy, which can hold a collinear order against a small gain.", "The Curie–Weiss temperature is much rougher than an ordering temperature, and can have the wrong sign where couplings compete.", "A coupling's neighbours are the number of such pairs that an atom of its first site has, on average.", "With the same couplings, quantum spins S would have mean-field and Curie–Weiss temperatures (S + 1)/S times as large as these classical ones.", "With a U the couplings and magnons may still be too strong. Classical spins order too low, which can hide that in the temperature.", "An element's sites are numbered as they come in the structure.", "The remaining notes are on the crystal's structure and ground state.", "In our tests on five chlorides and bromides, the gap in r²SCAN with a U was up to 1.5 eV too narrow.", "r²SCAN+U+rVV10 can choose the wrong magnetic order, or give one to a crystal that really has none.", "A U can give moments to a compound with one d electron that really has none, as it does the metal SrVO₃, and VO₂, whose ions really pair."], "caution": "Some of these results are doubtful; see the notes after them.", "structure": {"cell": {"a": 6.11, "b": 10.896, "c": 11.623, "beta": 90.52}, "sites": [["Ti", "4e", 0, 0.0054, 0.25], ["Ti", "4e", 0, 0.3287, 0.25], ["Cl", "8f", 0.1484, 0.1672, 0.1302], ["Cl", "8f", 0.1815, 0.156, 0.6311], ["Cl", "8f", 0.1811, 0.5099, 0.6313]], "relaxed_in": "r²SCAN+U+rVV10 (U = 1.4 eV on Ti)", "starting_structure": "a measured one from the Crystallography Open Database"}, "values": {"neel_temperature_K": null, "mean_field_temperature_K": null, "curie_weiss_temperature_K": -9.4, "model_keeps_the_order": false, "magnon_bandwidth_meV": null, "mean_spins_with_what_they_induce_μB": {"Ti1": 1.0, "Ti2": 1.0}, "chief_couplings": [{"pair": "Ti1–Ti2", "distance_Å": 3.52, "neighbours": 1, "spins": "half opposed", "J_meV": -4.42}, {"pair": "Ti1–Ti2", "distance_Å": 3.61, "neighbours": 2, "spins": "25% opposed", "J_meV": 0.65}, {"pair": "Ti1–Ti1", "distance_Å": 5.81, "neighbours": 2, "spins": "parallel", "J_meV": 0.06}, {"pair": "Ti1–Ti1", "distance_Å": 6.11, "neighbours": 2, "spins": "half opposed", "J_meV": 0.13}, {"pair": "Ti1–Ti1", "distance_Å": 6.25, "neighbours": 4, "spins": "75% opposed", "J_meV": 0.09}, {"pair": "Ti2–Ti2", "distance_Å": 6.11, "neighbours": 2, "spins": "half opposed", "J_meV": 0.07}, {"pair": "Ti2–Ti2", "distance_Å": 6.25, "neighbours": 4, "spins": "75% opposed", "J_meV": 0.13}]}, "ground_state": {"method": "r²SCAN+U+rVV10", "program": "dft", "energy_above_hull_meV_per_atom": 0, "magnetic_order": "antiferromagnetic"}, "notes_on_the_results": {"notes": ["They are fitted to E = −Σ J e·e over pairs of unit vectors, so a positive J favours parallel spins. There are 7 couplings, out to 6.2 Å, which take in those of longer bonds. The fit misses the energies by 0.02 meV per spin, where those energies span 5.7 meV per spin. One of the orders lies 2.5 meV per spin below the calculated order.", "All of one atom's couplings add up to: Ti1 +0.59, Ti2 +0.40 meV. In such a sum each counts as positive where it favours this order. In the model, parallel spins lie 1.5 meV per spin above this order, with the structure held.", "Cooled in UppASD, the model ends in another collinear order, 2.5 meV per spin below this order. That gain is 91.1% of the cooled state's energy. In that state the Ti1–Ti2 pairs at 3.52 Å that are parallel in this order have a mean cosine of −1.00, and the Ti1–Ti2 pairs at 3.61 Å that are opposed in this order have a mean cosine of +1.00.", "In a classical Monte Carlo (UppASD) the cooled state orders at 5.0 K, against 21 K in mean field. Since that state isn't the collinear order that was calculated, neither of its temperatures is given as a value. In one direction its order has next to no stiffness, since its layers or chains are hardly coupled or since couplings cancel, and a lone layer or chain of such spins never quite orders. So the Monte Carlo's figure is only an estimate: the temperature at which the order spreads across the finite sample that was simulated, or across one of its layers. Whether and where the real crystal orders would depend on its anisotropy and on quantum fluctuations, which are left out.", "The remaining notes are on the crystal's structure and ground state.", "In its magnetic order, a distortion shifts atoms by up to 0.01 Å, which is averaged out in the structure that is given."]}, "run_times": {"this_property": ["r²SCAN+U+rVV10 single point, 14 runs (spin-polarised): from 10 s (16 atoms, 30 k-points) to 1.7 min (64 atoms, 8 k-points) on 16 vCPUs (AMD EPYC), summing to 6.8 min.", "UppASD, classical Heisenberg Monte Carlo temperature scan with the model's ground state (16 spins and 80 couplings per cell, supercells of some thousands of spins): 48 s on 16 vCPUs (AMD EPYC).", "Together these used 2.0 vCPU-hours."]}}